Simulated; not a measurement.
{"formula": "Sc6GeSe2S3", "space_group": "C2/m", "property": "plasma frequency and Fermi velocity", "method": {"name": "r²SCAN", "program": "The DFT code and BoltzTraP2 26.3.1", "known_error": "In our tests on 28 metals, its plasma frequencies missed the measured ones by 13% in the median and were mostly too high, most of all in the magnets Fe and FeSn, at 1.7 and 2.6 times the measured."}, "notes": ["BoltzTraP2 interpolated the bands from 1841 irreducible k-points. The sums over the Fermi surface are at 300 K, without spin–orbit coupling. The plasma frequency is Drude's, unscreened. All electrons are taken to have one mean free path λ, which isn't calculated. Correlations that make electrons heavier are left out."], "values": {"plasma_frequency_eV": 3.87, "rms_fermi_velocity_1e5_m_per_s": 4.9, "resistivity_times_mean_free_path_1e-16_ohm_m2": 17.2, "lowest_plasma_frequency_eV": 3.66, "highest_plasma_frequency_eV": 4.01, "resistivity_times_mean_free_path_along_best_axis_1e-16_ohm_m2": 16.3, "resistivity_times_mean_free_path_along_worst_axis_1e-16_ohm_m2": 19.1}, "structure": {"cell": {"a": 6.552, "b": 11.351, "c": 6.547, "beta": 109.47}, "sites": [["Sc", "4i", 0.2336, 0, 0.7381], ["Sc", "8j", 0.2475, 0.1602, 0.2627], ["Ge", "2a", 0, 0, 0], ["Se", "4g", 0, 0.3334, 0], ["S", "2d", 0, 0.5, 0.5], ["S", "4h", 0, 0.1701, 0.5]], "relaxed_in": "r²SCAN", "starting_structure": "a calculated one from the Alexandria database"}, "ground_state": {"method": "r²SCAN", "program": "dft", "energy_above_hull_meV_per_atom": 22, "magnetic_order": "none"}, "notes_on_the_results": {"notes": ["The plasma frequency is 4.01 eV at 9° from [101], 3.92 along b and 3.66 at 9° from [10−1], with a root mean square of 3.87. On their own k-mesh, these sums have 0.46 states per eV and atom at the Fermi level.", "The resistivity times λ is 16.3 × 10⁻¹⁶ Ω m² at 9° from [101], 16.4 along b and 19.1 at 9° from [10−1], with a harmonic mean of 17.2."]}, "run_times": {"this_property": ["r²SCAN single point with band energies, 7 runs (12 atoms, 6×6×6 k-mesh): from 13 s (bands at 94 k-points) to 62 s (bands at 1,841 k-points) on 16 vCPUs (AMD EPYC), summing to 2.9 min.", "BoltzTraP2, band interpolation and Boltzmann transport, 4 runs (12 atoms, 6 bands): from 4 s (654 irreducible k-points) to 15 s (1,841 irreducible k-points) on 4 vCPUs (AMD EPYC), summing to 30 s.", "Together these used 48 vCPU-minutes."]}}